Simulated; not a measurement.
{"formula": "In2AsP", "space_group": "I-42d", "property": "core-level binding energy in X-ray photoemission", "of": {"line": "P 2p3/2"}, "method": {"name": "HSE06 without the valence electrons' spin–orbit coupling, with a core electron taken out of one atom in a supercell of 64 atoms, and the valence electrons relaxed (ΔSCF)", "program": "dft", "known_error": "In our tests without moments, this calculation in HSE06 missed 25 measured lines of B to Ti by 0.45 eV on average, mostly on the low side."}, "notes": ["The hole leaves the supercell charged. The DFT code adds 0.16 eV for its periodic images, with the electrons' permittivity of 11.0 that it gives in r²SCAN.", "Counted from the valence band's top, an energy tells as much of that top as of the atom's charge, and a spectrum that is counted from the Fermi level would lie higher.", "The energies are the calculation's own, with no measured line to set their scale. In the supercell, the DFT code's search for a lower state of the electrons was off. Satellites, vibrations and surfaces are left out."], "caution": "The crystal's structure or ground state is in some doubt; see the notes after the results.", "structure": {"cell": {"a": 5.984, "c": 11.958}, "sites": [["In", "8d", 0.2606, 0.25, 0.125], ["As", "4a", 0, 0, 0], ["P", "4b", 0, 0, 0.5]], "relaxed_in": "r²SCAN+rVV10", "starting_structure": "a calculated one from the Alexandria database"}, "values": {"binding_energy_from_the_valence_band_top_eV": 127.87, "counted_from": "the valence band's top"}, "ground_state": {"method": "r²SCAN+rVV10", "program": "dft", "energy_above_hull_meV_per_atom": 2, "magnetic_order": "none"}, "notes_on_the_results": {"notes": ["The same calculation in plain r²SCAN gives 129.88 eV. Part of that difference is the core's own, and alike in all of the element's crystals.", "The remaining notes are on the crystal's structure and ground state.", "At its size, the gap in r²SCAN+rVV10 is typically 20 to 40% too narrow, by our tests, and can be under half the real one."]}, "run_times": {"this_property": ["HSE06 single point (8 atoms, 72 k-points): 32 s on 16 vCPUs (AMD EPYC).", "r²SCAN DFPT permittivity and Born charges with their ground state (8 atoms, 147 k-points, further k-points of its own for the field's response): 56 s on 16 vCPUs (AMD EPYC).", "pydefect, image-charge correction: 2 s on 4 vCPUs (AMD EPYC).", "HSE06 ΔSCF core-level binding energy from a ground state and a spin-polarised core-hole run (64 atoms, 9 k-points): 32 min on 32 vCPUs (Intel Xeon).", "r²SCAN+rVV10 single point (8 atoms, 72 k-points): 9 s on 4 vCPUs (AMD EPYC).", "r²SCAN single point (8 atoms, 72 k-points): 8 s on 4 vCPUs (AMD EPYC).", "r²SCAN ΔSCF core-level binding energy from a ground state and a spin-polarised core-hole run (64 atoms, 9 k-points): 2.8 min on 16 vCPUs (AMD EPYC).", "Together these used 18 vCPU-hours."]}}